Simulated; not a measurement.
{"formula": "Ba2SrAg3Bi4", "space_group": "P-4m2", "property": "relaxed structure and formation energy", "method": {"name": "r²SCAN+rVV10", "program": "dft"}, "notes": ["A learned potential took the relaxation's first steps, and DFT finished it. No distortion of lower symmetry was looked for, except any that an order of spins or orbitals brings, so the crystal may be unstable against one.", "The values with spin–orbit coupling rest on a further run, with no atom moved. All the others leave it out. In our tests on four compounds of Pb, formation energies lay 0.12 eV per atom below measured enthalpies on average without the coupling, and 0.03 below with it.", "The hull is built from a list of measured and predicted phases of these elements, in the same method. Most of those were relaxed by a learned potential and then loosely by DFT, which in a few left the potential's cell as it was.", "In our tests the cohesive energies of 22 transition metals missed by 0.4 eV per atom on average, and a compound carries its elements' errors in proportion.", "Without spin–orbit coupling, which lowers free atoms of Tl, Pb, Bi and Po, the cohesive energy is too high.", "The states at the Fermi level are averaged over about 0.1 eV.", "A label such as Ag1 counts that element's sites, in the structure's order.", "The formation energy is relative to bcc Ba, fcc Sr (ferromagnetic in r²SCAN+rVV10, unlike the real metal; the moments lower that metal by about 8 meV per Sr atom), fcc Ag and rhombohedral Bi.", "Our list of phases has no other structure of this formula, so none was compared."], "structure": {"cell": {"a": 4.99, "c": 12.725}, "sites": [["Ba", "2g", 0, 0.5, 0.2721], ["Sr", "1a", 0, 0, 0], ["Ag", "1b", 0.5, 0.5, 0], ["Ag", "2g", 0, 0.5, 0.6231], ["Bi", "1c", 0.5, 0.5, 0.5], ["Bi", "1d", 0, 0, 0.5], ["Bi", "2g", 0, 0.5, 0.8441]], "relaxed_in": "r²SCAN+rVV10", "before_relaxation": {"source": "a calculated one from the Alexandria database", "space_group": "P-4m2", "cell": {"a": 5.05, "c": 13.006}, "sites": [["Ba", "2g", 0, 0.5, 0.2709], ["Sr", "1a", 0, 0, 0], ["Ag", "1b", 0.5, 0.5, 0], ["Ag", "2g", 0, 0.5, 0.6248], ["Bi", "1c", 0.5, 0.5, 0.5], ["Bi", "1d", 0, 0, 0.5], ["Bi", "2g", 0, 0.5, 0.8445]]}}, "values": {"formation_energy_eV_per_atom": -0.624, "energy_above_hull_meV_per_atom": 74, "cohesive_energy_eV_per_atom": 3.23, "band_gap_eV": 0.0, "states_at_fermi_level_per_eV_per_atom": 0.14, "unenhanced_sommerfeld_coefficient_mJ_per_K2_per_mol_of_atoms": 0.34, "density_g_per_cm3": 7.98, "volume_Å3_per_atom": 31.68, "magnetic_order": "none", "formation_energy_with_spin_orbit_eV_per_atom": -0.603, "band_gap_with_spin_orbit_eV": 0.0, "states_at_fermi_level_with_spin_orbit_per_eV_per_atom": 0.17, "dimensions_of_bonding": 3, "is_polar": false, "nearest_neighbours_Å": {"Ag–Bi": 2.81, "Sr–Bi": 3.19, "Ba–Ag": 3.77}, "neighbours": {"Ba": "6 Ag (4 at 3.77 and 2 at 4.27 Å), 8 Bi at 3.83 Å and 2 Sr at 4.27 Å", "Sr": "4 Bi at 3.19 Å, 4 Ag at 3.53 Å and 4 Ba at 4.27 Å", "Ag1": "4 Bi at 3.19 Å, 4 Sr at 3.53 Å and 4 Ba at 4.27 Å", "Ag2": "5 Bi (1 at 2.81 and 4 at 2.95 Å) and 4 Ba at 3.77 Å", "Bi1 and Bi2": "4 Ag at 2.95 Å, 4 Bi at 3.53 Å and 4 Ba at 3.83 Å [distorted cuboctahedron]", "Bi3": "3 Ag (1 at 2.81 and 2 at 3.19 Å), 2 Sr at 3.19 Å and 4 Ba at 3.83 Å"}, "lowest_mixture_of_other_formulas": [{"formula": "BaSrAg2Bi2", "space_group": "P-3m1", "share_of_atoms": 0.6, "formation_energy_eV_per_atom": -0.756, "structure_is_from": "OQMD"}, {"formula": "BaBi2", "space_group": "P2_1/m", "share_of_atoms": 0.3, "formation_energy_eV_per_atom": -0.817, "structure_is_by_analogy": true}, {"formula": "Ag", "share_of_atoms": 0.1}], "energy_above_that_mixture_meV_per_atom": 74}, "notes_on_the_results": {"notes": ["No lower state came from starting with parallel spins."], "on_the_method": {"known_error": "On compounds with a large volume per atom in our tests, it missed measured formation enthalpies by 0.06 eV per atom and volumes by 1.7% on average. Its competing phases and elements may have used any of our builds. Put on one zero, their energies agreed within 0.13 meV per atom in nine of ten, but about one magnetic run in fifty ended in another state."}}, "run_times": {"relaxation_and_ground_state": ["The learned potential PET-MAD, first guess at the structure, which DFT may not use (10 atoms): 12 s on 4 vCPUs (AMD EPYC).", "r²SCAN+rVV10 single point, 5 runs (10 atoms): from 12 s (32 k-points, spin-polarised) to 25 s (294 k-points) on 4 vCPUs (AMD EPYC), summing to 92 s.", "r²SCAN+rVV10 relaxation (10 atoms, 128 k-points, 4 steps): 13 s on 16 vCPUs (AMD EPYC).", "r²SCAN+rVV10 single point with band energies (10 atoms, 128 k-points, bands at 102 k-points): 20 s on 16 vCPUs (AMD EPYC).", "r²SCAN+rVV10 single point with density of states (10 atoms, 64 k-points, 512-point k-mesh for the density of states): 13 s on 16 vCPUs (AMD EPYC).", "r²SCAN+rVV10+SOC single point with density of states (10 atoms, 64 k-points, 512-point k-mesh for the density of states): 37 s on 16 vCPUs (AMD EPYC).", "Together these used 29 vCPU-minutes."]}}